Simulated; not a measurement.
{"formula": "Pd3Cu3Ag", "space_group": "P6_3/m", "property": "optical response and colour of a metal", "method": {"name": "r²SCAN", "program": "dft", "known_error": "In our tests on 21 metals, its reflectance near 633 nm missed the measured one by 4 percentage points in the median, but by 19 to 28 in copper, TiN and AuAl₂, and in an earlier test by 38 in VN."}, "notes": ["The spectrum is that of independent particles, without local fields or spin–orbit coupling. The free electrons' damping isn't calculated, but taken as 0.1 eV. The transitions between bands are smeared by 0.1 eV, and their lifetimes, which would smooth peaks and dips, are left out.", "A reflectance is a flat surface's at normal incidence, and the colour is that of its mirror reflection in daylight. They and ε are means over polarisations. The film is free-standing and has that mean ε, and the sunlight is AM1.5G. The sphere is far smaller than the wavelength, and a value for a range is a mean over photon energy.", "r²SCAN puts the filled d bands of Cu too high, so any transitions from them begin too low, in a true metal by some tenths of an eV.", "The lowest plasmon is taken as the first energy at which ε₁ rises through zero with an ε₂ under 2, or under 5 if that zero is sharp."], "structure": {"cell": {"a": 7.12, "c": 4.421}, "sites": [["Pd", "6h", 0.0315, 0.2407, 0.25], ["Cu", "6h", 0.4761, 0.3804, 0.25], ["Ag", "2c", "1/3", "2/3", 0.25]], "relaxed_in": "r²SCAN", "starting_structure": "a calculated one from the Alexandria database"}, "values": {"unscreened_plasma_energy_of_free_electrons_eV": 4.76, "polarisation_of_plasmon_and_onset": "none, as they are those of the mean ε", "lowest_plasmon_eV": null, "interband_onset_eV": null, "reflectance_percent": {"450 nm": 56, "550 nm": 59, "633 nm": 62, "650 nm": 63}, "permittivity_at_633_nm": {"ε1": -7.9, "ε2": 19}, "interband_ε2": {"0.5 eV": 63, "0.75 eV": 46, "1 eV": 31, "1.25 eV": 29, "1.5 eV": 24, "2 eV": 18, "3 eV": 11, "5 eV": 5.4}, "plasmonic_quality_−ε1/ε2_at_633_nm": 0.42, "colour_CIELAB": {"L*": 82, "a*": 1, "b*": 3, "C*": 3}, "sunlight_absorbed_by_an_opaque_piece_percent": 34, "daylight_through_a_10_nm_film_percent": 26, "width_of_hyperbolic_range_eV": 0.0, "absorption_of_a_small_sphere_in_water_um2_per_um3": {"400 to 700 nm": 18, "700 to 1350 nm": 4.9}, "mean_interband_ε2_from_800_to_2500_nm": 37}, "ground_state": {"method": "r²SCAN", "program": "dft", "energy_above_hull_meV_per_atom": 71, "magnetic_order": "none"}, "notes_on_the_results": {"notes": ["The free electrons' plasma energy is 4.76 eV (4.7 across c and 4.8 along c). The mean ε₁ first rises through zero at 7.28 eV, but with an ε₂ of 2.2 that is too damped to count as a plasmon. With such a loss a zero counts only if its width is under a fifth of its energy, and this one's width is 4.41 eV. The mean ε has no plasmon up to 24 eV.", "The mean ε₂ of the transitions between bands is already over 1 at 0.3 eV, the lowest energy that is looked at, so no onset is given.", "The absorption of a small sphere of it in water has no strong, clear peak between 0.5 and 5 eV, but rises to 94 μm² per μm³ by 5 eV. The sphere's plasmon needs ε₁ near −3.5 and a small ε₂."]}, "run_times": {"this_property": ["r²SCAN single point with independent-particle optics (14 atoms, 360 k-points, 223 bands, k·p interpolation between the k-points): 4.8 min on 4 vCPUs (Intel Xeon)."]}}